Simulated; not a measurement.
{"material": "amorphous Ge₄₇Se₃₁Te₂₂", "family": "infrared chalcogenide glasses", "design": {"base": "Ge", "second": "Se", "second_percent": 31, "third": "Te", "third_percent": 22, "fourth": null, "fourth_percent": 0}, "nominal_atomic_percent": {"Ge": 47.0, "Se": 31.0, "Te": 22.0}, "method": "One cell of this glass, which learned potentials quenched from the melt and DFT then relaxed. One cell's values scatter about the glass's. The melts were cooled under a load, which was chosen to bring six trial glasses near their measured densities. So fast a quench leaves more disorder than a real glass has, and the composition may really crystallise or unmix. VASP then calculated the cells in r²SCAN+rVV10 at one k-point, without spin. A cell counts as relaxed if no force is over 0.15 eV/Å. A learned potential proposes how the ions follow a strain or a field, and directions in which it slides are pinned. That can leave one cell's modulus a fifth too high. The moduli are Voigt's averages, an upper bound. Neighbours are counted within 0.4 Å of the sum of their covalent radii but not across four-membered rings, and their means are over the atoms. The mean bond length averages each kind of bond's median. The formation energy is from the elements' crystals and molecules, whose runs had their own cutoff and k-meshes, with no correction. The electrons' responses are plain r²SCAN's. The spectrum is of independent electrons on a finer mesh, with the empty bands raised by HSE06's shift. Tauc's line is fitted where α is 100,000 to 400,000 per cm. The index is at 1550 nm, from that spectrum alone. The index leaves out the defects' absorption, below the Tauc gap or under 0.25 eV in r²SCAN. A nearly gapless cell's index can be a fifth from the others'.", "check_against_measurements": {"summary": "Against measurements on chalcogenide films and glasses, this method's mean error, and its root-mean-square error in a change, were: density 3% low and 4% (32 cases, and 1 with no value); Young's modulus 14% low and 20% (32 cases); index 7% high and 11% (18 cases); dielectric constant κ 4% high and 24% (8 cases, and 2 with no value); Tauc gap 22% low and 29% (27 cases). Over amorphous materials of all sorts, they were 1% high and 2% for 50 bond lengths, and 1% high and 13% for 53 coordination numbers. Between like materials the Tauc gap did no better than predicting no change. There were too few cases to judge dielectric constant κ. No formation energy or thermal conductivity was compared.", "properties": {"density": {"bar": "met", "least_change_taken_as_resolved": "10%"}, "Young's modulus": {"bar": "missed, with an error in a change of 20%, against a bar of 13% and 44% for predicting no change", "least_change_taken_as_resolved": "22%"}, "refractive index": {"bar": "missed, with an error in a change of 11%, against a bar of 3.5% and 22% for predicting no change", "least_change_taken_as_resolved": "13%"}, "mean bond length": {"bar": "missed, with an error in a change of 2.7% among films, against a bar of 2% and 22% for predicting no change", "least_change_taken_as_resolved": "4%"}, "mean coordination number": {"bar": "missed, with an error in a change of 13% (15% among films), against a bar of 10% and 69% for predicting no change", "least_change_taken_as_resolved": "17%"}}, "failed": {"Tauc gap, between like materials": "an error in a change of 29%, against a bar of 9% and 24% for predicting no change"}}, "atoms_in_the_cell": {"Ge": 47, "Se": 31, "Te": 22}, "density_g_per_cm3": 4.957, "youngs_modulus_gpa": 25.868, "mean_coordination": 2.94, "mean_bond_length_angstrom": 2.57, "formation_energy_ev_per_atom": -0.053, "bulk_modulus_gpa": 20.923, "shear_modulus_gpa": 9.996, "failures": [], "structure_from_the_learned_potential": {"cubic_cell_side_angstrom": 14.162, "positions_angstrom": {"Ge": [[9.691, 2.822, 0.383], [8.182, 5.744, 0.237], [3.14, 3.713, 13.924], [5.567, 0.708, 9.03], [8.687, 11.121, 7.274], [2.161, 5.06, 4.227], [6.453, 8.068, 6.507], [10.705, 8.625, 1.756], [4.517, 4.876, 9.014], [11.871, 8.746, 9.799], [9.236, 2.333, 3.89], [2.561, 13.444, 6.884], [3.066, 7.167, 12.241], [14.017, 11.613, 9.605], [13.108, 2.779, 3.846], [11.431, 14.006, 6.814], [10.6, 1.385, 10.757], [4.099, 14.025, 0.428], [13.984, 5.864, 11.167], [10.502, 0.208, 3.046], [7.198, 11.862, 0.358], [5.908, 8.683, 8.862], [6.863, 4.644, 8.037], [12.453, 11.258, 12.573], [2.244, 1.639, 3.537], [6.002, 11.611, 3.659], [9.144, 0.773, 7.56], [3.823, 12.538, 2.468], [2.81, 8.359, 5.724], [10.098, 5.898, 10.684], [1.994, 0.769, 11.032], [10.818, 12.259, 1.209], [4.805, 1.832, 3.152], [0.983, 4.266, 0.987], [9.95, 8.856, 13.524], [6.001, 3.212, 6.112], [14.063, 13.997, 10.191], [13.088, 8.056, 2.665], [11.537, 11.228, 9.716], [2.874, 7.31, 2.115], [10.726, 5.884, 3.81], [1.995, 3.154, 11.73], [12.296, 6.022, 7.826], [3.148, 11.464, 12.507], [7.582, 3.815, 11.562], [3.015, 10.19, 7.367], [4.137, 9.2, 0.935]], "Se": [[12.488, 0.18, 4.597], [10.202, 4.071, 5.291], [1.173, 2.941, 5.297], [3.661, 9.313, 9.454], [7.835, 6.162, 6.471], [6.362, 9.956, 1.704], [5.552, 12.876, 13.03], [7.252, 1.512, 4.992], [10.391, 4.881, 13.61], [7.879, 13.155, 6.449], [13.847, 7.686, 8.934], [8.955, 6.965, 2.506], [12.936, 11.097, 0.756], [12.149, 4.594, 10.006], [8.067, 3.332, 2.045], [0.46, 1.903, 1.935], [4.895, 2.151, 0.556], [0.822, 11.198, 7.416], [3.561, 13.563, 9.884], [10.257, 7.446, 8.568], [11.547, 1.719, 1.338], [2.574, 11.064, 0.902], [9.833, 10.626, 2.693], [8.756, 3.742, 9.326], [4.488, 11.891, 6.694], [9.427, 13.717, 9.664], [11.734, 7.914, 12.123], [4.926, 8.115, 4.681], [7.949, 7.808, 13.01], [1.707, 4.642, 9.936], [4.566, 9.178, 12.752]], "Te": [[11.352, 11.241, 6.999], [4.758, 5.696, 13.848], [0.707, 10.188, 11.594], [13.813, 3.491, 12.933], [1.721, 13.999, 13.446], [12.493, 14.084, 12.273], [13.369, 1.14, 8.091], [2.039, 6.116, 6.676], [12.792, 5.371, 2.313], [7.307, 13.608, 2.255], [5.18, 2.833, 10.756], [7.72, 10.406, 9.614], [1.514, 9.193, 3.693], [4.004, 1.832, 7.096], [8.558, 1.383, 12.656], [11.79, 7.859, 5.074], [9.435, 11.416, 12.944], [6.071, 6.637, 10.429], [4.917, 4.413, 3.97], [8.152, 9.557, 5.314], [1.158, 7.448, 0.077], [1.779, 13.255, 4.028]]}}, "structure_relaxed_by_dft": {"cubic_cell_side_angstrom": 14.267, "positions_angstrom": {"Ge": [[9.822, 2.881, 0.263], [8.295, 5.834, 0.376], [3.233, 3.788, 14.001], [5.645, 0.71, 8.992], [8.645, 11.24, 7.482], [2.125, 5.116, 4.247], [6.456, 8.122, 6.601], [10.895, 8.558, 1.849], [4.57, 4.9, 8.977], [12.036, 8.876, 9.906], [9.229, 2.266, 3.794], [2.587, 13.517, 6.909], [3.299, 7.172, 12.247], [14.122, 11.727, 9.694], [13.226, 2.732, 3.687], [11.337, 14.001, 6.732], [10.747, 1.427, 10.668], [4.075, 14.169, 0.461], [14.095, 5.91, 11.439], [10.511, 0.199, 2.842], [7.169, 11.969, 0.553], [5.867, 8.702, 8.956], [6.94, 4.654, 7.989], [12.494, 11.559, 12.81], [2.17, 1.686, 3.56], [5.954, 11.412, 3.891], [9.13, 0.798, 7.607], [3.84, 12.634, 2.508], [2.753, 8.445, 5.751], [10.152, 6.175, 10.85], [2.088, 0.845, 10.959], [10.808, 12.242, 1.491], [4.7, 1.843, 3.244], [1.047, 4.495, 0.867], [10.002, 8.934, 13.75], [6.126, 3.193, 6.065], [14.235, 14.144, 10.091], [13.321, 7.892, 2.765], [11.619, 11.36, 9.908], [2.963, 7.338, 2.108], [10.854, 5.761, 3.847], [2.202, 3.224, 11.738], [12.45, 6.083, 8.02], [3.148, 11.59, 12.574], [7.729, 3.961, 11.48], [2.976, 10.247, 7.4], [4.153, 9.259, 0.866]], "Se": [[12.284, 13.956, 4.435], [10.18, 3.916, 5.284], [1.1, 3.032, 5.288], [3.583, 9.298, 9.478], [7.901, 6.254, 6.476], [6.378, 9.96, 1.74], [5.689, 13.062, 13.257], [7.297, 1.415, 4.896], [10.497, 5.021, 13.761], [7.845, 13.242, 6.569], [14.0, 7.775, 9.093], [9.063, 7.002, 2.602], [13.058, 11.753, 0.931], [12.154, 4.771, 10.269], [8.162, 3.304, 1.936], [0.507, 1.964, 1.857], [4.901, 2.18, 0.675], [0.806, 11.282, 7.474], [3.668, 13.682, 9.898], [10.409, 7.612, 8.643], [11.631, 1.632, 1.179], [2.595, 11.162, 0.848], [10.033, 10.554, 2.934], [8.856, 3.828, 9.233], [4.513, 11.906, 6.742], [9.491, 13.825, 9.694], [11.728, 7.991, 12.262], [4.913, 8.129, 4.776], [7.981, 7.89, 13.253], [1.839, 4.938, 10.139], [4.628, 9.308, 12.797]], "Te": [[11.303, 11.27, 7.226], [4.93, 5.711, 13.914], [0.612, 10.412, 11.853], [14.074, 3.5, 12.972], [1.776, 14.161, 13.432], [12.653, 0.022, 12.211], [13.461, 0.961, 7.851], [1.959, 6.206, 6.708], [12.905, 5.177, 2.282], [7.398, 13.523, 2.592], [5.298, 2.871, 10.719], [7.621, 10.482, 9.774], [1.587, 9.302, 3.632], [4.087, 1.806, 7.011], [8.728, 1.499, 12.599], [11.96, 7.708, 5.155], [9.499, 11.636, 13.351], [6.01, 6.656, 10.542], [4.922, 4.435, 3.987], [8.108, 9.717, 5.436], [1.242, 7.386, 0.028], [1.745, 13.388, 4.084]]}}, "run_times": ["melt and quench on a learned NEP in LAMMPS, and an anneal on PET-MAD-S 1.6, 6 runs (100 atoms): 724 to 1,410 s each on 4 vCPUs (AMD EPYC, Intel Xeon).", "r²SCAN+rVV10 relaxation in VASP, 6 runs (100 atoms): 680 to 1,729 s each on 16 vCPUs (AMD EPYC, Intel Xeon).", "r²SCAN response to a field in VASP, 4 runs (100 atoms): 1,734 to 3,363 s each on 16 vCPUs (AMD EPYC, Intel Xeon).", "r²SCAN+rVV10 force constants in VASP, 4 runs (100 atoms): 454 to 689 s each on 16 vCPUs (AMD EPYC).", "r²SCAN+rVV10 elastic constants in VASP, 6 runs (100 atoms): 658 to 1,295 s each on 16 vCPUs (AMD EPYC, Intel Xeon).", "HSE06 levels in VASP, 4 runs (100 atoms): 156 to 221 s each on 16 vCPUs (AMD EPYC, Intel Xeon).", "r²SCAN optical spectrum in VASP, 4 runs (100 atoms): 342 to 605 s each on 16 vCPUs (AMD EPYC, Intel Xeon)."]}